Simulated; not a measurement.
{"formula": "MnIn2Se2S2", "space_group": "C2", "property": "band gap", "method": {"name": "HSE06, without phonons or spin–orbit coupling", "program": "dft", "known_error": "In our tests on eight chalcogenides of divalent manganese, HSE06 missed the measured gap by 0.3 eV on average, and was about 1 eV too narrow in the one oxide."}, "notes": ["Whether the gap is direct is judged in the zone of the magnetic cell, which is twice as large as the crystal's primitive cell and folds its bands.", "HSE06 with spin–orbit coupling isn't set up here for magnets.", "Spin–orbit coupling, which is left out, may change this gap.", "The remaining notes are on the crystal's structure and ground state.", "r²SCAN+rVV10 can choose the wrong magnetic order, or give one to a crystal that really has none."], "structure": {"cell": {"a": 7.992, "b": 11.298, "c": 5.648, "beta": 134.29}, "sites": [["Mn", "2a", 0, 0, 0], ["In", "2a", 0, 0.5073, 0], ["In", "2b", 0, 0.2605, 0.5], ["Se", "4c", 0.2313, 0.6422, 0.5153], ["S", "4c", 0.2381, 0.8789, 0.9806]], "relaxed_in": "r²SCAN+rVV10", "starting_structure": "a calculated one from the Open Quantum Materials Database"}, "values": {"band_gap_eV": 2.3, "gap_type": "direct", "least_direct_gap_eV": 2.3, "band_gap_with_spin_orbit_eV": null}, "ground_state": {"method": "r²SCAN+rVV10", "program": "dft", "energy_above_hull_meV_per_atom": 37, "band_gap_eV": 1.65, "magnetic_order": "antiferromagnetic"}, "run_times": {"this_property": ["HSE06 single point with band energies (14 atoms, 24 k-points, bands at 4 k-points, spin-polarised): 80 s on 16 vCPUs (AMD EPYC)."]}}